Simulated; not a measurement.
{"formula": "BaZnOS", "space_group": "Cmcm", "property": "relaxed structure and ground state", "method": {"name": "BEEF-vdW", "program": "VASP 6.6.1", "in_general": "The crystal is relaxed with density functional theory in VASP, a plane-wave PAW code, using BEEF-vdW, a nonlocal van der Waals functional that was trained on molecules, solids and surfaces, with spin. DFT starts from a learned potential's guess (PET-MAD or PET-OMat) where that lies near the starting structure, and from the starting structure too where the guess goes far. A few collinear magnetic orders are tried wherever a moment survives, and the relaxation keeps the starting symmetry unless such an order lowers it. All this is at 0 K, for perfectly ordered crystals, without zero-point energy, spin–orbit coupling or a Hubbard U. VASP gives the energies, forces and stresses, and our own optimiser moves the atoms and the cell, with the stress corrected for the finite cutoff."}, "structure": {"cell": {"a": 3.986, "b": 13.138, "c": 6.196}, "sites": [["Ba", "4c", 0, 0.3926, 0.25], ["Zn", "4c", 0, 0.0984, 0.25], ["O", "4a", 0, 0, 0], ["S", "4c", 0, 0.6933, 0.25]], "relaxed_in": "BEEF-vdW", "starting_structure": "a measured one from the Crystallography Open Database", "before_relaxation": {"space_group": "Cmcm", "cell": {"a": 3.962, "b": 12.854, "c": 6.117}, "sites": [["Ba", "4c", 0, 0.3921, 0.25], ["Zn", "4c", 0, 0.0978, 0.25], ["O", "4a", 0, 0, 0], ["S", "4c", 0, 0.6939, 0.25]]}}, "values": {"volume_Å3_per_atom": 20.28, "density_g_per_cm3": 5.13, "formation_energy_eV_per_atom": -1.864, "band_gap_eV": 2.37, "least_direct_gap_eV": 2.37, "magnetic_order": "none"}, "measured": ["Measured at 240 K: a = 3.962 Å, b = 12.854 Å and c = 6.117 Å (Broadley et al., Inorganic Chemistry, 2005; COD 4310117). The relaxed volume is 4.2% larger. In the measured cell, the relaxed fractional coordinates put every atom within 0.01 Å of its measured place."], "notes_on_the_results": {"notes": ["Relaxed BaZnOS: space group Cmcm, 8 atoms in the primitive cell, 20.28 Å³ per atom, 5.13 g/cm³", "Neighbours: Ba has 4 O at 2.89 Å and 4 S (2 at 3.29 and 2 at 3.30 Å) [1 more S at 3.95 Å]. Zn has 2 O at 2.02 Å (100° apart) and 2 S at 2.35 Å [ZnO₂S₂ tetrahedron, angles 100 to 116°]. O has 2 Zn at 2.02 Å (180° apart) and 4 Ba at 2.89 Å. S has 2 Zn at 2.35 Å (116° apart) and 4 Ba (2 at 3.29 and 2 at 3.30 Å). The shortest Ba–Zn distance is 3.36 Å, Ba–Ba 3.99 Å and Zn–Zn 3.99 Å.", "Formation energy: −1.864 eV per atom, from bcc Ba (space group Im-3m), hcp Zn (space group P6_3/mmc), O₂ molecules and orthorhombic S₈ (space group Fddd).", "Magnetism: no moments survive from a start with parallel spins.", "Band gap (BEEF-vdW): 2.37 eV, direct, at Γ."]}, "run_times": {"this_calculation": ["VASP, BEEF-vdW single point, 2 runs (8 atoms): 36 s (36 k-points, spin-polarised, light settings) and 64 s (144 k-points) on 16 vCPUs (AMD EPYC).", "The learned potential PET-OMat, finite-difference Hessian to precondition DFT's relaxation (8 atoms): 9 s on 4 vCPUs (AMD EPYC).", "VASP, BEEF-vdW relaxation (8 atoms, 36 k-points, 3 steps): 59 s on 16 vCPUs (Intel Xeon).", "VASP, BEEF-vdW single point with band energies (8 atoms, 72 k-points, bands at 87 k-points): 58 s on 16 vCPUs (Intel Xeon).", "Together these used 58 vCPU-minutes."]}}